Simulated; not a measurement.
{"formula": "BaPdSn", "space_group": "P2_13", "property": "band gap", "method": {"name": "HSE06, without phonons or spin–orbit coupling, but for the values that name the coupling", "program": "dft", "known_error": "In our tests HSE06 closed several narrow gaps, of up to 0.3 eV, and an optical one of 0.75 eV. A zero can also be false where the real crystal has a lower symmetry."}, "values": {"band_gap_eV": 0.0, "band_gap_with_spin_orbit_eV": 0.0}, "structure": {"cell": {"a": 7.157}, "sites": [["Ba", "4a", 0.0996, 0.0996, 0.0996], ["Pd", "4a", 0.834, 0.834, 0.834], ["Sn", "4a", 0.4116, 0.4116, 0.4116]], "relaxed_in": "r²SCAN", "starting_structure": "a calculated one from the Open Quantum Materials Database"}, "ground_state": {"method": "r²SCAN", "program": "dft", "energy_above_hull_meV_per_atom": 17, "band_gap_eV": 0.0, "band_gap_with_spin_orbit_eV": 0.0, "magnetic_order": "none"}, "notes_on_the_results": {"notes": ["When HSE06 is made self-consistent with spin–orbit coupling, any gap is still under 0.05 eV.", "The remaining notes are on the crystal's structure and ground state.", "The crystal lies 17 meV per atom above another structure of this formula, one from OQMD in space group P2_1/c."]}, "run_times": {"this_property": ["HSE06 single point with band energies (12 atoms, 54 k-points, bands at 3 k-points): 36 s on 16 vCPUs (AMD EPYC).", "HSE06+SOC single point with band energies (12 atoms, 54 k-points, bands at 2 k-points): 17 min on 16 vCPUs (Intel Xeon).", "Together these used 4.6 vCPU-hours."]}}